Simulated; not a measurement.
{"formula": "Ti4CN3", "space_group": "Pm-3m", "property": "dilute substitutional solute", "of": {"solute": "Co"}, "method": {"name": "r²SCAN supercell, relaxed in a fixed cell and corrected for its strain", "program": "dft", "known_error": "In pure non-magnetic metals, plain r²SCAN missed 22 measured heats of solution by 0.13 eV on average and up to 0.5, 32 changes of volume by 0.6 Å³ and up to 3.8, with transition metals' the worst, and 18 bindings with a vacancy by 0.07 eV and up to 0.2, and all three heats at saturation were 0.3 to 0.7 eV too high; no compound was checked."}, "notes": ["One atom of Co took the place of one of Ti or C or N in a supercell of 72 atoms that repeats every 9.5 Å, and the atoms were relaxed in the fixed cell. Each of four unlike sites was calculated.", "No site between the atoms was calculated. Each relaxation kept its starting symmetry, so a lower form with less would have been missed. Zero-point motion and the entropy of vibrations are left out.", "An element's sites are numbered in the order in which the structure lists them."], "structure": {"cell": {"a": 4.254}, "sites": [["Ti", "1a", 0, 0, 0], ["Ti", "3c", 0, 0.5, 0.5], ["C", "1b", 0.5, 0.5, 0.5], ["N", "3d", 0.5, 0, 0]], "relaxed_in": "r²SCAN", "starting_structure": "an ordered model of a disordered alloy, made by putting other elements into a structure from the Materials Project or the Crystallography Open Database and relaxing it with the learned potential PET-OMat"}, "values": {"replaces": "Ti", "site": ["Ti", "1a", 0, 0, 0], "heat_of_solution_from_its_element_eV": 1.71, "chemical_potential_of_the_replaced_atom_for_that_heat_from_its_element_eV": -2.13, "heat_of_solution_at_saturation_eV": 1.71, "change_of_volume_Å3_per_solute_atom": -0.4, "solute_moment_μB": 2.0}, "ground_state": {"method": "r²SCAN", "program": "dft", "energy_above_hull_meV_per_atom": 5, "magnetic_order": "none"}, "notes_on_the_results": {"notes": ["Its heat of solution on Ti1 is 1.71 eV, counted from ferromagnetic fcc Co (space group Fm-3m, lower in r²SCAN than its usual form). That is for the growth of the host that favours the solute most, with a chemical potential, counted from the element at 0 K, of −2.13 eV for Ti, in equilibrium with elemental C and solid Ti₆CN₅ from Alexandria. It would be 2.07 eV on Ti2, 2.92 eV on C and 3.35 eV on N, in the growth that favours each. So those differences aren't site preferences. In a growth in which the host is poorest in Ti, the Co prefers the site of Ti1 to that of C by 2.41 eV. In a growth in which the host is poorest in C, the Co prefers the site of Ti1 to that of C by 0.01 eV. In a growth in which the host is poorest in N, the Co prefers the site of Ti1 to that of C by 0.01 eV. None of the compounds of Co that were calculated would form first in that growth, so the heat at saturation is the same. The higher that is, the less dissolves. r²SCAN puts the magnetic metal Co too low in energy beside many of its compounds, so a heat that is counted from it may be some tenths of an eV too high, above all where the solute loses its moment.", "Relaxing moves the nearest atoms: 6 N by 0.06 Å outwards on average. By the cell's stress and the host's bulk modulus, each atom of Co would shrink the crystal by 0.4 Å³, or 4% of a mean atom's volume. The Co has a moment of 2.03 μB. A real solute's may fluctuate or be screened, which this calculation can't show, and its size and heat depend on it. The cell has a net moment of 2.47 μB, along the solute's."]}, "run_times": {"this_property": ["Choice of a supercell: 2 s on 16 vCPUs (AMD EPYC).", "r²SCAN single point, 11 runs: from 22 s (8 atoms, 1,944 k-points) to 5.9 min (72 atoms, 6×6×6 k-mesh, spin-polarised) on 16 vCPUs (AMD EPYC), summing to 19 min.", "r²SCAN relaxation in a fixed cell, 14 runs (72 atoms, 3×3×3 k-mesh): from 20 s (5 steps) to 2.2 min (spin-polarised, 6 steps) on 16 vCPUs (AMD EPYC), summing to 14 min.", "Together these used 8.9 vCPU-hours.", "Its runs, timed or not, include those on the perfect crystal, but not any shared ones behind its elements' energies and its competing phases."]}}